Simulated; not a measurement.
{"formula": "Ti8GeSi7", "space_group": "P-1", "property": "dilute substitutional solute", "of": {"solute": "B", "on_the_site_of": "Si"}, "method": {"name": "r²SCAN supercell, relaxed in a fixed cell and corrected for its strain", "program": "dft", "known_error": "In pure non-magnetic metals, plain r²SCAN missed 22 measured heats of solution by 0.13 eV on average and up to 0.5, 32 changes of volume by 0.6 Å³ and up to 3.8, with transition metals' the worst, and 18 bindings with a vacancy by 0.07 eV and up to 0.2, and all three heats at saturation were 0.3 to 0.7 eV too high; no compound was checked."}, "notes": ["An element's sites are numbered in the order in which the structure lists them."], "caution": "Some of these results are doubtful; see the notes after them.", "values": {"replaces": "Si", "site": ["Si", "2i", 0.344, 0.3869, 0.3751], "heat_of_solution_from_its_element_eV": 0.25, "chemical_potential_of_the_replaced_atom_for_that_heat_from_its_element_eV": -0.27, "heat_of_solution_at_saturation_eV": 1.26, "change_of_volume_Å3_per_solute_atom": -8.2}, "structure": {"cell": {"a": 8.227, "b": 8.233, "c": 8.837, "alpha": 110.16, "beta": 110.12, "gamma": 105.11}, "sites": [["Ti", "2i", 0.0361, 0.2114, 0.3754], ["Ti", "2i", 0.0871, 0.405, 0.1279], ["Ti", "2i", 0.1625, 0.8411, 0.3771], ["Ti", "2i", 0.2143, 0.0393, 0.1246], ["Ti", "2i", 0.2862, 0.4585, 0.872], ["Ti", "2i", 0.3359, 0.6592, 0.6243], ["Ti", "2i", 0.4129, 0.0894, 0.8751], ["Ti", "2i", 0.4608, 0.2888, 0.6227], ["Ge", "2i", 0.2594, 0.7118, 0.1248], ["Si", "2i", 0.0121, 0.4679, 0.625], ["Si", "2i", 0.0934, 0.1368, 0.8748], ["Si", "2i", 0.1565, 0.112, 0.625], ["Si", "2i", 0.2382, 0.7831, 0.8725], ["Si", "2i", 0.344, 0.3869, 0.3751], ["Si", "2i", 0.4068, 0.3622, 0.1249], ["Si", "2i", 0.49, 0.0353, 0.3773]], "relaxed_in": "r²SCAN", "starting_structure": "an ordered model of a disordered alloy, made by putting other elements into a structure from the Materials Project or the Crystallography Open Database and relaxing it with the learned potential PET-OMat"}, "ground_state": {"method": "r²SCAN", "program": "dft", "energy_above_hull_meV_per_atom": 8, "magnetic_order": "none"}, "notes_on_the_results": {"notes": ["One atom of B took the place of one of Si in a supercell of 64 atoms that repeats every 9.8 Å, and the atoms were relaxed in the fixed cell. Each of seven unlike sites was calculated.", "Its heat of solution on Si5 is 0.25 eV, counted from α-rhombohedral B (space group R-3m). That is for the growth of the host that favours the solute most, with a chemical potential, counted from the element at 0 K, of −0.27 eV for Si, in equilibrium with elemental Ge, solid Ti₅Ge₄ from the Materials Project and solid TiSi from the Materials Project. The heat would be 0.26 eV on Si3, 0.31 eV on Si2, 0.32 eV on Si6, 0.32 eV on Si1, 0.33 eV on Si4 and 0.34 eV on Si7. At saturation the heat on Si5 is 1.26 eV, with chemical potentials, counted from the elements at 0 K, of −1.01 eV for B and −0.27 eV for Si, in equilibrium with elemental Ge, solid Ti₅Ge₄ from the Materials Project, solid TiSi from the Materials Project and solid TiB₂ from the Materials Project. The higher the heat at saturation, the less dissolves there. The other elements' sites weren't calculated, and may be cheaper.", "With the B on Si5, relaxing moves the nearest atoms: 2 Si by 0.13 Å inwards; 7 Ti by between 0.13 Å inwards and 0.01 Å outwards. The B ends 0.10 Å off the site, and as nearest neighbours has 2 Si at 2.20 Å and 7 Ti at 2.46 to 2.69 Å. By the cell's stress and the host's bulk modulus, each atom of B would shrink the crystal by 8.2 Å³, or 55% of a mean atom's volume. For the fixed cell's strain, 0.02 eV has been taken off its energy there. This state has no moments, and no run started with one on the solute.", "On Si3 the B would change the volume by −8.2 Å³, and has 2 Si at 2.20 Å and 7 Ti at 2.48 to 2.67 Å. On Si2 it would change the volume by −8.2 Å³, and has 2 Si at 2.20 Å and 7 Ti at 2.49 to 2.68 Å. On Si6 it would change the volume by −8.2 Å³, and has 2 Si at 2.20 Å and 7 Ti at 2.50 to 2.67 Å. On Si1 it would change the volume by −8.2 Å³, and has 2 Si at 2.20 Å and 7 Ti at 2.50 to 2.69 Å.", "No site between the atoms was calculated, and B usually prefers one in a metal. Each cell was relaxed again after the B had been pushed 0.3 Å off its place, so that no symmetry could hold it. That gained no more than 0.02 eV. A lower form may still have been missed. Zero-point motion and the entropy of vibrations are left out."]}, "run_times": {"this_property": ["Choice of a supercell: 3 s on 16 vCPUs (AMD EPYC).", "r²SCAN single point (32 atoms, 288 k-points): 4 s on one H100 GPU.", "r²SCAN single point, 16 runs: from 56 s (32 atoms, 288 k-points) to 4.5 min (64 atoms, 144 k-points) on 16 vCPUs (AMD EPYC), summing to 40 min.", "r²SCAN relaxation in a fixed cell, 21 runs (64 atoms, 16 k-points): from 38 s (4 steps) to 87 s (5 steps) on 16 vCPUs (AMD EPYC), summing to 20 min.", "Together these used 16 vCPU-hours and 4 s of an H100.", "Its runs, timed or not, include those on the perfect crystal, but not any shared ones behind its elements' energies and its competing phases."]}}